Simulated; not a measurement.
{"title": "The residual resistivity of Ta2N (anti-CdI2 type) with Mo on sites of Ta, 12.1 for each 100 of all its sites, which is 18% of its Ta sites", "composition, at.%": {"Ta": 54.5, "N": 33.3, "Mo": 12.1}, "the perfect crystal": "Ta2N (anti-CdI2 type), P-3m1 (164)", "series": ["The residual resistivity of Ta2N (anti-CdI2 type) with Mo on sites of Ta", "The residual resistivity of Ta2N (anti-CdI2 type) with defects, about 12 for each 100 of all the crystal's sites", "The residual resistivity of nitrides with Mo on sites of the other element, about 12 for each 100 of all the crystal's sites"], "method": "The Kubo–Greenwood formula, summed by our own script on the levels and velocities of plane-wave PAW DFT in VASP 6.6.1, in r²SCAN, PBEsol and LDA, all on structures that PBEsol relaxed at 520 eV on 2×2×2 k-points. Each method has one self-consistent run on each cell, on 8 other inequivalent k-points, at 400 eV, with a Gaussian smearing of 0.1 eV and the PBE PAW datasets N, Mo and Ta. The runs have no spin, and no moments were tried. A periodic cell conducts perfectly by itself, so each one's conductivity, as a mean over directions, was summed with an added scattering rate η of 0.1 to 0.5 eV (a Lorentzian's half width), and fitted to 1/(ρ + aη) + cη. The result is the cells' mean ρ, and the extrapolation is our own. The atoms are at rest, so it leaves out phonons, as well as grain boundaries, surfaces, spin–orbit coupling and localisation beyond the cell.", "structures found by": "Three supercells of different shapes each had 132 Ta and 66 N sites. In each, 24 random Ta atoms were replaced by Mo. Each cell was shaken and relaxed on the learned potential PET-MAD, which moved only its atoms, and PBEsol then relaxed its atoms and its cell. The disorder is frozen in, and wasn't annealed. We didn't calculate whether the crystal would hold so much, or would hold it in this form, so a real film may instead have other defects, clusters or a second phase.", "our tests": "We compared about 680 of our results with about 3 defects for each 100 sites, in PBEsol, with the dilute limit by another method and program, which they needn't match exactly. In hosts with ample carriers, about 530 defects with no spin gave a median of 0.99 times that limit, with four fifths between 0.78 and 1.22 times, and all between 0.3 and 2.5. Another 70 weak scatterers, whose limit is under 5 µΩ·cm, gave 0.8 to 2.3 times, and 34 that were run with spin 0.2 to 1.9. In semimetals and other hosts with few carriers, 46 gave 0.1 to 3.3 times. That leaves out the cases that we call unresolved and ten whose guests lay in another place, and no larger amount was compared. The functionals share these errors, so their spread is no bound on them.", "lab check": "This method narrowly passed its lab check on crystals. r²SCAN (or PBEsol, for three with moments) was off by a factor of 1.32 on average, where our limit for passing is 1.35, against the measured residual resistivities of 21 crystals with 2 to 26% of vacancies or solutes. It gave 0.6 to 1.3 times the measured value, but 3.5 times for one nitride whose perfect crystal is unstable. It put in the right order all ten pairs that differ only in amount, and whose measured values differ by over 20%. None had interstitials or exchanged atoms, and none was of NiAl, TiN, Ru, Mo, Rh or Ir.", "results": {"r²SCAN": {"the residual resistivity, in µΩ·cm": 42.9, "the same from each cell alone, µΩ·cm": [42.1, 41.8, 44.8], "the same from η of 0.2 to 0.6 eV, µΩ·cm": 45.8, "the same for the perfect crystal, which should give zero, µΩ·cm": 1.1, "states at the Fermi level, per eV and atom": 0.43, "the perfect crystal's states there": 0.37}, "PBEsol": {"the residual resistivity, in µΩ·cm": 41.3, "the same from each cell alone, µΩ·cm": [40.3, 40.2, 43.4], "the same from η of 0.2 to 0.6 eV, µΩ·cm": 44.2, "the same for the perfect crystal, which should give zero, µΩ·cm": 1.0, "states at the Fermi level, per eV and atom": 0.44, "the perfect crystal's states there": 0.37}, "LDA": {"the residual resistivity, in µΩ·cm": 40.7, "the same from each cell alone, µΩ·cm": [39.8, 39.5, 42.8], "the same from η of 0.2 to 0.6 eV, µΩ·cm": 43.7, "the same for the perfect crystal, which should give zero, µΩ·cm": 1.0, "states at the Fermi level, per eV and atom": 0.44, "the perfect crystal's states there": 0.38}}, "the methods' range, as % of their mean": 5, "the resistivity over the number of defects for each 100 of all the sites, µΩ·cm": {"r²SCAN": 3.5, "PBEsol": 3.4, "LDA": 3.4}, "each element's rough share of the states at the Fermi level within the atoms' spheres, in r²SCAN, %": {"Ta": 66, "N": 6, "Mo": 28}, "the relaxed cells, in PBEsol": {"density, g/cm³": 14.7, "the perfect crystal's density, g/cm³": 15.8, "swelling over the perfect crystal with as many sites, % by volume (unsure by 0.5 points or more)": -1.5, "the largest principal strain of any cell against the perfect crystal, at equal volumes, % (unsure by up to 2 points)": 0.2, "rms move of the atoms from their sites, Å": 0.05, "shortest and typical distance from an atom of the first element to the nearest of the second, Å": {"Mo–Mo": [2.84, 2.95], "Mo–N": [2.09, 2.14], "Mo–Ta": [2.75, 2.9], "N–N": [2.92, 3.0], "N–Ta": [2.09, 2.13], "Ta–Ta": [2.87, 2.91]}}, "the first cell": {"vectors, Å": [[6.132, -5.311, 9.574], [9.191, 10.614, -0.001], [-7.669, 7.969, 9.579]], "atoms, Å": [["N", 9.16, 10.6, 0.03], ["N", -1.56, 2.63, 4.81], ["N", -1.55, 2.64, 9.59], ["N", -1.52, 2.63, 14.37], ["N", -3.06, 5.31, 9.59], ["N", -3.09, 5.27, 14.36], ["N", -4.6, 7.95, 9.58], ["N", 4.58, -2.65, 9.59], ["N", 3.06, -0.01, 4.79], ["N", 3.06, 0.0, 9.6], ["N", 3.09, -0.04, 14.39], ["N", 1.53, 2.67, 4.83], ["N", 1.55, 2.61, 9.59], ["N", 1.54, 2.68, 14.39], ["N", 0.03, 5.28, 4.82], ["N", -0.03, 5.35, 9.57], ["N", 0.0, 5.3, 14.37], ["N", -1.52, 7.98, 9.58], ["N", -1.5, 8.01, 14.35], ["N", -3.07, 10.63, 9.59], ["N", 7.64, -2.65, 9.59], ["N", 6.14, -0.02, 9.56], ["N", 4.59, 2.64, 4.79], ["N", 4.56, 2.69, 9.58], ["N", 4.59, 2.65, 14.36], ["N", 3.05, 5.27, 4.77], ["N", 3.1, 5.34, 9.57], ["N", 3.03, 5.31, 14.34], ["N", 1.5, 8.0, 4.75], ["N", 1.53, 7.97, 9.55], ["N", 1.55, 7.98, 14.34], ["N", -0.01, 10.66, 9.55], ["N", -1.54, 13.3, 9.59], ["N", 9.19, 0.04, 9.58], ["N", 7.67, 2.66, 4.79], ["N", 7.71, 2.67, 9.54], ["N", 6.14, 5.33, 4.8], ["N", 6.09, 5.35, 9.58], ["N", 6.18, 5.3, 14.33], ["N", 4.59, 7.94, 4.78], ["N", 4.59, 7.95, 9.55], ["N", 4.57, 7.94, 14.38], ["N", 3.03, 10.59, 4.75], ["N", 3.02, 10.61, 9.54], ["N", 3.08, 10.57, 14.32], ["N", 1.5, 13.3, 9.56], ["N", -0.05, 15.95, 9.58], ["N", 10.72, 2.62, 9.58], ["N", 9.14, 5.34, 4.77], ["N", 9.14, 5.34, 9.59], ["N", 7.68, 7.89, 4.83], ["N", 7.64, 7.96, 9.57], ["N", 7.68, 7.93, 14.37], ["N", 6.14, 10.68, 4.79], ["N", 6.17, 10.62, 9.59], ["N", 6.15, 10.64, 14.38], ["N", 4.63, 13.21, 4.76], ["N", 4.61, 13.31, 9.59], ["N", 4.64, 13.28, 14.34], ["N", 3.06, 15.91, 9.58], ["N", 12.3, 5.29, 9.6], ["N", 10.76, 7.93, 4.81], ["N", 10.71, 8.0, 9.59], ["N", 9.17, 10.64, 4.82], ["N", 9.17, 10.61, 9.6], ["N", 9.13, 10.6, 14.37], ["Mo", 1.5, 0.89, 3.56], ["Mo", 4.65, -0.91, 6.0], ["Mo", 4.61, 0.82, 13.14], ["Mo", 1.53, 4.44, 10.76], ["Mo", 6.14, 1.79, 10.76], ["Mo", 4.61, 4.46, 15.55], ["Mo", 3.03, 7.07, 5.98], ["Mo", 1.53, 9.76, 10.78], ["Mo", 9.27, 3.64, 8.33], ["Mo", 7.64, 4.39, 10.8], ["Mo", 4.61, 9.71, 5.95], ["Mo", 4.52, 9.79, 10.73], ["Mo", 6.11, 8.86, 13.15], ["Mo", 3.14, 12.31, 6.02], ["Mo", 4.62, 11.54, 8.37], ["Mo", 3.05, 12.34, 10.76], ["Mo", 3.08, 12.37, 15.51], ["Mo", 9.16, 8.88, 3.65], ["Mo", 10.66, 4.45, 10.77], ["Mo", 6.2, 8.87, 3.61], ["Mo", 10.72, 6.18, 8.38], ["Mo", 7.59, 9.68, 5.98], ["Mo", 4.54, 14.98, 5.99], ["Mo", 1.55, 0.84, 13.22], ["Ta", -0.01, 1.77, 1.23], ["Ta", -1.53, 4.42, 6.01], ["Ta", 0.01, 3.55, 8.39], ["Ta", -1.51, 4.43, 10.8], ["Ta", 0.03, 3.52, 13.14], ["Ta", -1.53, 4.43, 15.58], ["Ta", -0.01, 3.53, 17.95], ["Ta", -3.05, 7.08, 10.8], ["Ta", -1.56, 6.21, 13.18], ["Ta", 6.11, -1.78, 8.33], ["Ta", -4.61, 9.74, 10.8], ["Ta", 4.58, 0.86, 3.58], ["Ta", 4.62, -0.86, 10.81], ["Ta", 0.01, 3.53, 3.58], ["Ta", 3.06, 1.72, 6.01], ["Ta", 4.6, 0.91, 8.38], ["Ta", 3.09, 1.78, 10.84], ["Ta", 3.08, 1.73, 15.54], ["Ta", -1.55, 6.22, 8.33], ["Ta", 1.56, 4.44, 6.05], ["Ta", 3.03, 3.55, 8.36], ["Ta", 3.06, 3.51, 13.15], ["Ta", 1.55, 4.44, 15.61], ["Ta", -3.08, 8.87, 8.35], ["Ta", -0.01, 7.09, 5.99], ["Ta", 1.53, 6.19, 8.35], ["Ta", 0.02, 7.09, 10.79], ["Ta", 1.5, 6.18, 13.11], ["Ta", -0.02, 7.09, 15.58], ["Ta", 1.51, 6.2, 17.95], ["Ta", -1.51, 9.75, 10.79], ["Ta", 0.02, 8.88, 13.12], ["Ta", 6.13, 1.76, 6.02], ["Ta", 7.65, 0.92, 8.36], ["Ta", 4.59, 4.44, 1.22], ["Ta", 6.13, 3.54, 3.58], ["Ta", 7.66, -0.86, 10.8], ["Ta", 3.04, 3.49, 3.56], ["Ta", 1.5, 6.19, 3.57], ["Ta", 4.59, 4.43, 6.01], ["Ta", 6.16, 3.54, 8.41], ["Ta", 4.6, 4.43, 10.8], ["Ta", 6.09, 3.52, 13.11], ["Ta", -0.01, 8.88, 8.35], ["Ta", 4.58, 6.21, 8.29], ["Ta", 3.05, 7.1, 10.78], ["Ta", 4.6, 6.19, 13.16], ["Ta", 3.05, 7.05, 15.59], ["Ta", -1.56, 11.52, 8.33], ["Ta", 1.56, 9.73, 6.0], ["Ta", 3.08, 8.87, 8.34], ["Ta", 3.11, 8.83, 13.07], ["Ta", 1.56, 9.77, 15.58], ["Ta", 3.04, 8.86, 17.91], ["Ta", 0.03, 12.38, 10.79], ["Ta", 1.56, 11.52, 13.15], ["Ta", 6.11, 7.11, 1.26], ["Ta", 7.63, 6.23, 3.53], ["Ta", 9.17, 1.84, 10.79], ["Ta", 4.58, 6.19, 3.57], ["Ta", 7.7, 4.42, 6.02], ["Ta", 3.1, 8.82, 3.56], ["Ta", 6.09, 7.11, 6.02], ["Ta", 7.66, 6.18, 8.36], ["Ta", 6.1, 7.11, 10.8], ["Ta", 7.66, 6.22, 13.11], ["Ta", 6.14, 7.06, 15.55], ["Ta", 1.55, 11.54, 8.34], ["Ta", 6.11, 8.9, 8.33], ["Ta", 4.59, 9.73, 15.56], ["Ta", -0.04, 14.19, 8.34], ["Ta", 4.6, 11.48, 13.13], ["Ta", 12.17, 3.6, 8.34], ["Ta", 1.54, 15.02, 10.8], ["Ta", 3.05, 14.16, 13.17], ["Ta", 7.62, 9.69, 1.29], ["Ta", 9.23, 7.05, 6.04], ["Ta", 9.2, 7.05, 10.79], ["Ta", 4.59, 11.44, 3.54], ["Ta", 9.18, 8.84, 8.35], ["Ta", 7.63, 9.71, 10.84], ["Ta", 9.21, 8.84, 13.2], ["Ta", 7.64, 9.67, 15.59], ["Ta", 3.08, 14.12, 8.34], ["Ta", 6.06, 12.36, 6.07], ["Ta", 7.67, 11.5, 8.34], ["Ta", 6.07, 12.36, 10.78], ["Ta", 7.66, 11.48, 13.12], ["Ta", 6.12, 12.39, 15.61], ["Ta", 7.63, 11.51, 17.95], ["Ta", -3.06, 3.56, 8.34], ["Ta", 4.59, 15.04, 10.82], ["Ta", 6.14, 14.15, 13.11], ["Ta", 12.28, 7.04, 6.05], ["Ta", 13.78, 6.19, 8.36], ["Ta", -6.15, 7.09, 10.83], ["Ta", -4.63, 6.21, 13.17], ["Ta", 12.21, 7.05, 10.78], ["Ta", 7.69, 11.47, 3.58], ["Ta", 1.51, -0.88, 5.97], ["Ta", 3.06, -1.77, 8.36], ["Ta", 10.72, 9.77, 10.84], ["Ta", 3.06, -1.75, 13.15], ["Ta", 0.0, 1.75, 6.03], ["Ta", 1.54, 0.87, 8.34], ["Ta", 0.01, 1.79, 10.81], ["Ta", 0.03, 1.73, 15.58], ["Ta", -4.62, 6.18, 8.35]]}, "run_times": ["relaxations with the learned potential PET-MAD, and not DFT, 4 runs (198 atoms): 35 to 48 s each on 4 vCPUs (AMD EPYC, Intel Xeon).", "PBEsol relaxation, in VASP, 4 runs (198 atoms): 2,072 to 4,072 s each on 32 vCPUs (AMD EPYC, Intel Xeon).", "r²SCAN single point with optical matrix elements, in VASP, 6 runs (198 atoms): 1,182 to 4,573 s each on 32 vCPUs (AMD EPYC, Intel Xeon).", "PBEsol single point with optical matrix elements, in VASP, 6 runs (198 atoms): 949 to 1,992 s each on 32 vCPUs (AMD EPYC, Intel Xeon).", "LDA single point with optical matrix elements, in VASP, 6 runs (198 atoms): 1,019 to 2,295 s each on 32 vCPUs (AMD EPYC)."]}